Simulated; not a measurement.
{"material": "amorphous La₄₅Te₅₅ oxide", "nominal_atomic_percent": {"La": 16.22, "O": 63.96, "Te": 19.82}, "how_its_cells_were_made": "The learned potential PET-MAD-S 1.6 cooled 6 melts of about 99 atoms (starting temperature 3400 to 3800 K) at 75 to 83 K/ps, with its pressure corrected to DFT's, to 45% of their starting temperature, and then to 300 K in a few ps. VASP, in r²SCAN+rVV10 without spin, then relaxed each glass's atoms and volume at 0 K. Springs kept the hot anions from pairing. So fast a quench leaves more disorder than a real glass has, and the composition may really crystallise or unmix.", "cells": 6, "density": {"method": "The volume that VASP's r²SCAN+rVV10 gave after the learned potential's quench.", "known_error": "It was 4% from the measured density (root mean square) in 45 oxide glasses and dense films.", "g_per_cm3": 5.63}, "thermal_conductivity": {"method": "Calculated by the harmonic theory of Allen and Feldman, in r²SCAN+rVV10 without spin, by our plane-wave PAW DFT code. That relaxed each cell's atoms again at its volume, to 0.003 eV/Å, and found its force constants by perturbation theory, at 500 eV and Γ. They were interpolated to 4×4×4 wavevectors, with the long-ranged forces of the Born charges. A mode's diffusivity sums its couplings to the others by the heat flux, and we gave that sum's delta function a Gaussian's standard deviation of 0.79 to 0.84 meV, which is four spacings of the lower half of the modes. The modes have Bose–Einstein statistics, and the structure is frozen at every temperature. Anharmonicity, the long free paths of sound waves, any electrons' heat and a film's interfaces are left out.", "known_error": "It usually reads low, and it failed its check on films. For about 55 bulk oxide glasses at room temperature, it gave a median 0.8 of the measured value, and 0.65 to 1.1 for eight in ten. About a quarter of those were measured as diffusivities, which we multiplied by our own heat capacities. For 19 oxide and nitride films the median was 0.8 too, but that range was 0.5 to 1.6, and it predicted the changes between one laboratory's films no better than assuming none. In–Zn and In–Ga–Zn oxides read 0.45 to 0.75, and no oxide of Hf or Zr could be checked. Other temperatures are nearly unchecked, and the cold values can be much lower still, as Si₃N₄'s was at 100 K.", "numerical_tests": "In tests on three to fourteen oxide cells each, other k-points, a higher cutoff or HSE06 moved the value at 300 K by under 2%. Twice the atoms moved Al₂O₃'s by 2%, and SiO₂'s by −1 ± 8%. VASP's force constants, with our own sum, agreed within 3% in two cells.", "cautions": ["Some of these results are doubtful; see the notes after them."], "at_300_k_w_per_m_k": 0.497, "its_standard_error_over_the_cells": 0.01, "by_cell_at_300_k_w_per_m_k": {"1": 0.51, "2": 0.522, "3": 0.507, "4": 0.508, "5": 0.466, "6": 0.469}, "thermal_diffusivity_at_300_k_mm2_per_s": 0.254, "by_temperature_w_per_m_k": {"100 K": 0.312, "150 K": 0.388, "200 K": 0.438, "250 K": 0.473, "300 K": 0.497, "400 K": 0.527, "500 K": 0.544, "600 K": 0.554}, "notes_on_the_results": {"cautions": ["In cell 6, some interpolated modes away from Γ are imaginary, and are left out."]}}, "minimum_thermal_conductivity": {"method": "Cahill and Pohl's formula, for comparison, with the speeds of sound from Voigt's averages of VASP's r²SCAN+rVV10 elastic constants. For those a learned potential proposed how the ions follow a strain.", "known_error": "For about 75 oxides and nitrides, the value at 300 K was a median 1.0 times the measured one, and 0.7 to 1.6 for eight in ten. Such cells' Young's moduli average about a fifth under the measured ones, so the speeds are probably a tenth low.", "longitudinal_and_transverse_speeds_km_per_s": [3.37, 1.84], "at_300_k_w_per_m_k": 0.57, "at_high_temperature_w_per_m_k": 0.59}, "thermodynamics": {"method": "Our harmonic sums over the same r²SCAN+rVV10 modes of our DFT code, at constant volume.", "known_error": "They weren't checked against measurements. They leave out anharmonicity, expansion, the glass transition and the configurational entropy.", "heat_capacity_j_per_g_k": {"100 K": 0.184, "150 K": 0.247, "200 K": 0.292, "250 K": 0.324, "300 K": 0.347, "400 K": 0.377, "500 K": 0.393, "600 K": 0.404}, "vibrational_entropy_at_300_k_j_per_k_and_mole_of_atoms": 25.8, "zero_point_energy_mev_per_atom": 56.8}, "vibrations": {"method": "Our sums over the same harmonic r²SCAN+rVV10 modes and Allen–Feldman diffusivities of our DFT code, with the cells pooled. A participation ratio is 1 where all atoms share a mode's energy equally.", "known_error": "They weren't checked against measurements. In four cells of various glasses, VASP's wavenumbers agreed within about 5 cm⁻¹ (root mean square). So small a cell describes the lowest band poorly, and overstates a localised mode's participation ratio.", "columns": ["per cent of the modes", "their mean diffusivity in mm²/s", "per cent of the conductivity at 300 K", "their mean participation ratio at Γ", "per cent of the infrared intensity at Γ, by the Born charges of every cell"], "by_wavenumber_per_cm": {"0 to 50": [4.8, 0.545, 12.7, 0.26, 0.5], "50 to 100": [13.0, 0.349, 21.9, 0.32, 2.4], "100 to 150": [13.2, 0.278, 17.4, 0.36, 4.8], "150 to 200": [11.1, 0.229, 11.7, 0.39, 6.4], "200 to 250": [9.0, 0.196, 7.9, 0.35, 7.1], "250 to 300": [6.8, 0.176, 5.1, 0.26, 8.8], "300 to 350": [7.0, 0.193, 5.4, 0.27, 11.9], "350 to 400": [6.9, 0.21, 5.4, 0.27, 11.0], "400 to 450": [4.4, 0.25, 3.8, 0.23, 4.5], "450 to 500": [3.1, 0.172, 1.7, 0.15, 3.8], "500 to 550": [2.1, 0.109, 0.7, 0.07, 3.3], "550 to 600": [1.9, 0.1, 0.5, 0.07, 5.5], "600 to 650": [4.2, 0.164, 1.7, 0.14, 13.2], "650 to 700": [4.9, 0.214, 2.3, 0.18, 9.5], "700 to 750": [4.5, 0.155, 1.4, 0.14, 4.7], "750 to 800": [2.8, 0.097, 0.5, 0.07, 2.5], "800 to 850": [0.2, 0.022, 0.0, 0.02, 0.2]}}, "dielectric_response": {"method": "Perturbation theory in r²SCAN+rVV10 by our DFT code, on a shifted 2×2×2 mesh, with the ions' part from the harmonic modes at Γ. One soft mode can dominate that part in a cell, so these are medians over every cell.", "known_error": "These weren't themselves checked against measurements. In 356 oxide cells both constants were a median 2% above those of a method in VASP, whose static constant erred by about 25% against measured oxides. That one was 1.6 to 1.8 times too high for five of nine films with much La or Zr, and only 0.4 to 0.6 of the four highest measured constants, those of Nb₂O₅, SrTa₂O₆, LaLuO₃ and a bismuth borate.", "electronic_dielectric_constant": 4.04, "static_dielectric_constant": 19.5, "mean_born_charges_e": {"La": 4.24, "O": -2.17, "Te": 3.53}}, "run_times": ["r²SCAN+rVV10 relaxation, perturbation theory with a field and Allen–Feldman sums in our DFT code, 6 runs (97 to 100 atoms): 720 to 900 s each on 16 vCPUs (AMD EPYC)."]}